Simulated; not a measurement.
{"formula": "LaPd3PtB", "space_group": "P6/mmm", "property": "electric field gradients and quadrupole couplings", "method": {"name": "r²SCAN", "program": "our DFT code", "known_error": "These runs use's own PAW data, which differ from the ground state's."}, "notes": ["The gradients are for atoms at rest. Vzz is the tensor's principal value of largest size. A coupling is the size of eQVzz/h, for the isotope's tabulated quadrupole moment Q (Stone, IAEA, INDC(NDS)-0833, 2021). A site's number counts its element's sites in the structure's order.", "Spin–orbit coupling is left out, which can move the gradients at and beside Pt. In our tests it moved some heavy elements' by next to nothing, and Bi's in Bi₂Se₃ by over half.", "We haven't compared a gradient at Pt with measurement, so the known error doesn't cover it."], "caution": "Some of these results are doubtful; see the notes after them.", "values": {"sites": {"La1": {"Vzz_1e21_V_per_m2": 19.3, "asymmetry": 0.0, "isotope": "139La", "quadrupole_coupling_size_MHz": 96.2, "highest_NQR_line_MHz": 20.6}, "La2": {"Vzz_1e21_V_per_m2": 20.2, "asymmetry": 0.0, "isotope": "139La", "quadrupole_coupling_size_MHz": 101, "highest_NQR_line_MHz": 21.6}, "Pd": {"Vzz_1e21_V_per_m2": -10.0, "asymmetry": 0.98, "isotope": "105Pd", "quadrupole_coupling_size_MHz": 160, "highest_NQR_line_MHz": 42.5}, "Pt": {"Vzz_1e21_V_per_m2": -18.0, "asymmetry": 0.0, "Vzz_axis": "along c"}, "B": {"Vzz_1e21_V_per_m2": -0.49, "asymmetry": 0.0, "isotope": "11B", "quadrupole_coupling_size_MHz": 0.485, "highest_NQR_line_MHz": 0.242}}}, "structure": {"cell": {"a": 5.477, "c": 7.64}, "sites": [["La", "1a", 0, 0, 0], ["La", "1b", 0, 0, 0.5], ["Pd", "6i", 0.5, 0, 0.303], ["Pt", "2c", "1/3", "2/3", 0], ["B", "2d", "1/3", "2/3", 0.5]], "relaxed_in": "r²SCAN", "starting_structure": "a calculated one from the Open Quantum Materials Database"}, "ground_state": {"method": "r²SCAN", "program": "our DFT code", "energy_above_hull_meV_per_atom": 34, "magnetic_order": "none"}, "notes_on_the_results": {"notes": ["By Löwdin's projections in our DFT code, Pt's d orbitals hold 9.11 electrons, and dxy + dx²−y² − (dxz + dyz)/2 − dz² is +0.08, with z along the axis of Vzz. These counts move charge from anions to cations, so they compare only between sites with like neighbours, and to about 0.03 electron. A positive imbalance makes Vzz more positive, but uneven p orbitals, which aren't counted, often outweigh it.", "The gradient at Pd and Pt is what is left of large parts that cancel. In our repeats of gradients over 0.3 × 10²¹ V/m² that passed our other checks, our DFT code's and VASP's sizes differed by over a quarter at 3 of 36 sites of Pd.", "At La1, La2, Pd and B, a coarser mesh of k-points may change the gradient by up to a quarter, or by 0.04 × 10²¹ V/m² where it is small.", "Where the asymmetry is near 1, Vzz's sign and axis say little."]}, "run_times": {"this_property": ["Our DFT code, r²SCAN single point with electric field gradients (12 atoms, 1,296 k-points): 68 s on 4 vCPUs (Intel Xeon).", "Our DFT code, r²SCAN single point with electric field gradients on a coarser k-mesh as a check (12 atoms, 567 k-points): 46 s on 4 vCPUs (Intel Xeon).", "Our DFT code, r²SCAN single point (12 atoms, 567 k-points): 33 s on 4 vCPUs (AMD EPYC).", "Together these used 9.8 vCPU-minutes."]}}